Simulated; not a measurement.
{"defect": "a dangling bond on N, backed by two Si", "passivant": "F", "place": "0.6 Å into the amorphous Si₃N₄ from interface 2, Si(001) under Si₃N₄", "stack": "Si₃N₄ on Si(001)", "series": ["one dangling bond's passivants (at H136, a dangling bond on N, backed by two Si) in a stack of Si₃N₄ on Si(001), by the passivant", "F on the dangling bonds in a stack of Si₃N₄ on Si(001)"], "model": "The clean cell has 253 atoms and is 11.5 × 11.5 Å in the plane. It repeats 19 Å of Si and 10 Å of amorphous Si₃N₄, with no vacuum. In the plane the Si has r²SCAN's lattice constant (a = 5.444 Å). The film is one small network of about 2.9 g/cm³, which stands in for the glass. 12% of its atoms are H, which its band edges and permittivity leave out. The channel's atoms with one, two and three bonds to N number 1, 6 and 2 at interface 1, and 2, 5 and 3 at interface 2. The cell has one twofold N atom and one fourfold N atom. The cell is one of 48 networks that were annealed by switching bonds under a model of springs, with 18 H atoms on chosen sorts of site. The learned potential PET-MAD relaxed the lowest, and r²SCAN chose among eight for a low energy, a clean gap, a small field in the channel and a usual density. The cell was aged until 47 anneals and pushes with PET-MAD proposed nothing that r²SCAN put 0.01 eV lower. r²SCAN then relaxed its atoms and its period. A real interface has many local structures, and this is only one.", "method": "Plane-wave PAW DFT in our DFT code, with waves that fade out about a cutoff of 510 eV and end at 561, the one k-point (¼, ¼, ¼) and 0.01 eV of Gaussian smearing. The meta-GGA r²SCAN and the screened hybrid HSE06 each relaxed all the atoms, at a fixed lattice. The learned potential PET-MAD, which knows no charge, relaxed 11 starts of the bare defect and 40 with the passivant, and proposed their forms. Rough neutral single points, and then the relaxed states' orbitals, suggested which charges could be stable with the Fermi level between about -1.4 and 2.7 eV on HSE06's scale below. No charge past ±4 was tried, nor past ±2 in a cell that differs from the clean one only by an O atom or an added H. r²SCAN relaxed the likeliest forms, and any that were built by rule, with the charge +1, 0 or −1 when bare and 0 with the passivant. In each charge that the passivated one held, it also relaxed any new form among the lowest two that another learned potential found from those forms and 32 or more distortions. For the passivated defect that search had two rounds, whose starts and forms are counted together, repeats included. The second had more and other distortions, and handed up to twice as many forms to r²SCAN. HSE06 relaxed the lowest of them, and further starts. Each charge's lowest state was then solved again with a free spin and a search for lower electronic states. A charge counts only if it stays at the defect, and its periodic images are removed by this study's own solution of Komsa and Pasquarello's model for layered dielectrics. The single points are only of the charges that HSE06 holds. So small a cell can't show a shallow level. A layer's band edges are calculated apart, in the same functional on a k-mesh, and lined up by the potential at its inner atoms. They are the bulk material's, and lack a thin layer's confinement, though a monolayer's are those of the lone sheet. A crystal's have r²SCAN's shift from spin–orbit coupling, which nothing else has, and a glass's lie in the tails of its bands. No energy has vibrations or temperature.", "known_errors": "Against 10 measured activation energies of H₂'s reaction with dangling bonds and of the H's loss, with zero-point terms, HSE06 was 0.35 eV off on average (16% of their size). That missed our marks, but beat predicting no change between like cases. The others' mean misses were: HISS 0.36 eV (17%), r²SCAN 0.39 eV (18%). At the Si and Ge of a channel, its barriers counted from H₂ in the gas were on average 0.33 eV too low (21%), and its energies to free an H atom 0.48 eV too high (18%). Some of the measured barriers count from H₂ dissolved in the oxide, which could move that first error by 0.1 eV (6%) either way. Those are all in Si, SiGe, SiC or SiO₂, and no other material's, passivant's or step's energy was checked. r²SCAN's anharmonic X–H stretches were on average 2.6% from 12 measured ones, some of them on free surfaces. That failed our check, as it did no better between like cases than predicting no change. Against 10 measured levels of dangling bonds at Si and SiC under SiO₂, HSE06 was 0.58 eV off on average (28% of the gap). That failed our check, as it did no better between like cases than predicting no change. On Si its +1/0 levels were on average 0.31 eV too low (28%), and its 0/−1 levels 0.13 eV too high (12%). On SiC those of a C adatom over a second-layer C, which may not be the measured centre, were 2.01 eV too high (62%). Against 46 measured levels of main-group defects in bulk crystals, placed in the middle of such stacks' channels, HSE06 gave a value for 43, and was 0.13 eV off on average (7% of the gap). That missed our marks, but beat predicting no change between like cases. Against 24 measured levels of transition metals placed likewise, HSE06 was 0.18 eV off on average (13% of the gap). That passed our check. Against 9 measured levels in insulators, which are less surely assigned, HSE06 gave a value for 7, and was 0.54 eV off on average (8% of the insulator's calculated gap), mostly too low. That missed our marks, but beat predicting no change between like cases. Against 36 measured valence offsets at insulators, HSE06 was 0.73 eV off on average (36% of their size), mostly too low. That missed our marks, but beat predicting no change between like cases. HSE06's isotropic hyperfine couplings were a median of 22% from 9 measured ones. That missed our marks, but beat predicting no change between like cases. This stack's HSE06 barrier for holes from Si into amorphous Si₃N₄, as a mean over its interfaces, is 0.43 eV (23%) under the median of 5 laboratories' measurements. This stack's HSE06 barrier for electrons from the valence edge of Si into amorphous Si₃N₄, as a mean over its interfaces, is 0.20 eV (6%) under one laboratory's measurement. At the nitride's K centre (a dangling bond on Si with three N behind it), HSE06 had the neutral's spin on that Si, as measured, at 6 of 6 sites, and the measured negative U at 2 of 6 sites (with no value at 1). The mean of its two levels was 1.22 eV too low (27% of the gap). This is no independent check. A 4×4 k-mesh moved r²SCAN's formation energies of seven defects by up to 0.03 eV (about 1%) in a stack on Si that is 12 Å wide, and a Si vacancy's by 0.18 eV (about 5%) in one of 11 Å. The search for forms had one round unless the method says two, and it can miss a lower one, above all in a glass. After one round, a harder search put some charge over 0.1 eV lower in r²SCAN in 18 of 70 random defects, by 0.55 eV on average (19% of those formation energies) and up to 1.3. After two, a third round did so in 8 of 50 others, by 0.47 eV on average (23% of those formation energies) and up to 1.0. A state with fewer than two unpaired electrons had our DFT code's light search for lower electronic states, and its standard one lowered none of 180 such states. In 139 defects, VASP's r²SCAN levels on the same structures differed by 0.02 eV on average (0.8% of the first layer's HSE06 gap). In 73 cases drawn at random, a wider search from another seed found a passivated form over 0.1 eV lower in r²SCAN for 21, by up to 3.44 eV (74% of its binding energy). In 69 cases, VASP's r²SCAN binding energy on the same structures differed by 0.03 eV on average (0.5%).", "notes": ["The stack was built round an H atom at this site, so a larger passivant may have less room than one that was there as the insulator grew.", "In each charge the search preferred forms in which the passivant stays as a cap on that atom. One with other bonds can be lower.", "The lone interstitial: In HSE06's charge −1 it brings the new bond Si176–F254.", "Bare: The defect may have further levels in its own layer's wider gap, since a charge whose orbital lies in the bands of Si can't be kept on it here.", "Bare: A level within about 1 eV of an edge of amorphous Si₃N₄ may be that of a carrier which the glass traps by itself, beside the defect.", "Bare: At a level outside the gap of Si, one of the two charges would in time give its carrier to those bands. It stays at the defect here, since this thin cell's gap is wider or its own atoms hold it.", "With the passivant: No other charge was run, as no form had an orbital at the defect that could take one in that range. This cell can't show a shallow level."], "conventions": "Edges, levels and orbitals count from each functional's own valence edge of Si, where that layer comes nearest to the bare defect, though a lone interstitial inside that layer counts from the edge at its own place. A built-in field makes that edge vary with depth, which moves any energy that changes the charge. A binding energy is what it takes to remove the passivant, and a reaction energy is negative where passivation gives energy off. An energy at an edge or at mid-gap has the Fermi level there in Si, and each defect in its lowest held charge. Atoms keep their numbers in the clean stack, added ones follow those, and z runs across the layers. Each near atom is at its periodic image nearest the defect, so a bond may cross the cell's edge. An IAO charge is an atom's charge in our DFT code's intrinsic atomic orbitals.", "band_edges_eV": {"HSE06": {"Si": {"valence": 0.0, "conduction": 1.13}, "amorphous Si₃N₄": {"valence": -1.45, "conduction": 3.0}}, "HISS": {"Si": {"valence": 0.0, "conduction": 1.41}, "amorphous Si₃N₄": {"valence": -1.73, "conduction": 3.54}}, "TASK": {"Si": {"valence": 0.0, "conduction": 1.0}, "amorphous Si₃N₄": {"valence": -1.36, "conduction": 3.15}}, "r²SCAN": {"Si": {"valence": 0.0, "conduction": 0.76}, "amorphous Si₃N₄": {"valence": -1.1, "conduction": 2.45}}, "G₀W₀ from HSE06, in the bulk crystal, on HSE06's scale, with no like correction to the defect's levels": {"known_error": "G₀W₀'s edges aren't shown to be better than the hybrids'. It has no vertex terms or vibrations, its gap of Si is 1.41 eV, or 26% over the 1.12 measured at room temperature, and a start from r²SCAN made seven crystals' gaps 6 to 15% narrower.", "Si": {"valence": -0.55, "conduction": 0.86}}}, "binding_energy_eV": {"against a free F atom": {"at the valence edge": {"HSE06": 0.86, "HISS": 1.03, "r²SCAN": 0.72}, "at mid-gap": {"HSE06": 0.3, "HISS": 0.33, "r²SCAN": 0.34}, "at the conduction edge": {"HSE06": -0.27, "HISS": -0.37, "r²SCAN": -0.04}}, "against interstitial F, as found at one place 4.5 Å into the amorphous Si₃N₄": {"at the valence edge, where HSE06 gives that the charge −1": {"HSE06": -1.74, "r²SCAN": -2.46}, "at mid-gap, where HSE06 gives that the charge −1": {"HSE06": -2.87, "r²SCAN": -3.21}, "at the conduction edge, where HSE06 gives that the charge −1": {"HSE06": -4.0, "r²SCAN": -3.97}}}, "reaction_energy_at_mid-gap_eV": {"exchanging atoms with F₂ molecules": {"HSE06": 0.48, "HISS": 0.32, "r²SCAN": 0.52}, "from HF, giving off 1/2 H₂": {"HSE06": 3.38, "HISS": 3.36, "r²SCAN": 3.33}}, "effect on the gap of Si": {"bare, it has the charge −1 across the gap, as a fixed charge or an ionised acceptor; with the passivant, it is neutral across the gap": ["HSE06", "HISS", "r²SCAN"]}, "lowest_held_charges_as_the_Fermi_level_rises_through_that_gap": {"bare": {"HSE06": ["−1"], "HISS": ["−1"], "TASK": ["−1"], "r²SCAN": ["−1"]}, "passivated": {"HSE06": ["0"], "HISS": ["0"], "r²SCAN": ["0"]}}, "charge_transition_levels_eV": {"bare": {"+1/−1": {"HSE06": -0.3, "HISS": -0.18, "TASK": -0.88, "r²SCAN": -0.64}}, "passivated": "No deep level was found."}, "agreement_of_the_functionals": {"spread_of_the_binding_energy_at_mid-gap": "0.04 eV, or 13% of HSE06's binding energy", "all_give_the_reaction_with_the_elements_one_sign": true, "all_give_one_effect_on_the_gap": true}, "bare_at_mid-gap_in_HSE06": [{"charge": "−1", "net_spin_moment_mu_B": 0, "atoms": [{"atom": "N135", "bonds_angstrom": {"Si189": 1.623, "Si195": 1.644}, "bond_angles_degrees": [117.8], "iao_charge": -1.18, "iao_charge_in_the_clean_stack": -1.05}], "largest_move_of_a_host_atom_angstrom": {"within 5 Å": 0.17, "beyond": 0.05}, "included_correction_for_periodic_images_eV": 0.09}], "passivated_in_HSE06": [{"charge": "0", "net_spin_moment_mu_B": 0, "atoms": [{"atom": "F254", "bonds_angstrom": {"N135": 1.426}, "iao_charge": -0.23}, {"atom": "N135", "bonds_angstrom": {"F254": 1.426, "Si195": 1.714, "Si189": 1.728}, "bond_angles_degrees": [98.8, 118.0, 126.6], "iao_charge": -0.57, "iao_charge_in_the_clean_stack": -1.05}], "new_bonds_angstrom": {"N135–F254": 1.43}, "largest_move_of_a_host_atom_angstrom": {"within 5 Å": 0.33, "beyond": 0.06}, "included_correction_for_periodic_images_eV": 0.0, "near_atoms_angstrom": {"F254": [-0.06, 0.16, 0.69], "N135": [0.06, -0.16, -0.69], "Si195": [0.69, -1.75, -0.54], "Si189": [-1.2, 0.35, -1.76], "N214": [0.85, 2.32, -0.12], "Si157": [-0.87, 2.62, 0.02], "N125": [-0.54, -2.76, 0.06], "N199": [-1.01, 2.1, -1.91], "Si14": [-1.62, -0.52, 2.56], "Si3": [-2.27, 1.51, 1.54], "N202": [1.16, -1.93, -2.21], "N241": [-2.75, -0.25, -1.58], "Si194": [0.84, 2.47, -1.82], "Si8": [2.26, 2.12, 0.92], "Si7": [2.53, -1.8, 0.96], "Si17": [2.33, 0.04, 2.35], "Si6": [-1.79, -2.51, 1.23], "N236": [-0.91, -0.47, -3.27], "Si26": [0.42, -0.3, 3.76]}}], "run_times": ["r²SCAN relaxation in our DFT code, 24 runs (252 to 254 atoms): 48 to 609 s each on 16 vCPUs (AMD EPYC, AMD EPYC 9755, Intel Xeon, Intel Xeon 6975P-C).", "search of the defect's forms with the learned potential PET-MAD, 5 runs (252 to 254 atoms): 207 to 814 s each on 16 vCPUs (AMD EPYC, Intel Xeon).", "r²SCAN single point with a search for lower states in our DFT code, 6 runs (252 to 254 atoms): 81 to 269 s each on 16 vCPUs (AMD EPYC, AMD EPYC 9755, AMD EPYC 9R45, Intel Xeon).", "r²SCAN rough single points on the proposed forms in our DFT code, 8 runs (252 to 254 atoms): 19 to 284 s each on 16 vCPUs (AMD EPYC, Intel Xeon, Intel Xeon 6975P-C).", "HSE06 relaxation in our DFT code, 8 runs (252 to 254 atoms): 280 to 2,139 s each on 16 vCPUs (AMD EPYC, AMD EPYC 9755, Intel Xeon, Intel Xeon 6975P-C).", "HSE06 single point with a search for lower states in our DFT code, 6 runs (252 to 254 atoms): 389 to 2,708 s each on 32 vCPUs (AMD EPYC, AMD EPYC 9755, Intel Xeon).", "HISS single point with a search for lower states in our DFT code, 4 runs (252 to 253 atoms): 376 to 1,361 s each on 32 vCPUs (AMD EPYC, AMD EPYC 9755).", "TASK single point with a search for lower states in our DFT code, 3 runs (252 to 253 atoms): 80 to 297 s each on 16 vCPUs (AMD EPYC, AMD EPYC 9755).", "relaxations with a learned potential, and not DFT, 5 runs (253 to 254 atoms): 4 to 18 s each on one shared H100."]}